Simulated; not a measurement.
{"material": "amorphous Hf₅₆La₄₄ oxide", "nominal_atomic_percent": {"Hf": 20.14, "La": 15.83, "O": 64.03}, "how_its_cells_were_made": "The learned potential PET-MAD-S 1.6 cooled 6 melts of about 101 atoms (starting temperature 4300 to 4500 K) at 95 to 98 K/ps, with its pressure corrected to DFT's, to 45% of their starting temperature, and then to 300 K in a few ps. VASP, in r²SCAN+rVV10 without spin, then relaxed each glass's atoms and volume at 0 K. Springs kept the hot anions from pairing. So fast a quench leaves more disorder than a real glass has, and the composition may really crystallise or unmix.", "cell": "Number 1 of 6. One cell's values scatter about the glass's.", "atoms_in_the_cell": {"Hf": 20, "La": 16, "O": 64}, "structure": {"method": "A learned potential's quench, last relaxed in r²SCAN+rVV10 by our DFT code.", "cubic_cell_side_angstrom": 11.334, "positions_angstrom": {"Hf": [[4.67, 1.58, 11.09], [5.79, 6.3, 1.97], [9.27, 8.73, 7.45], [7.39, 11.15, 6.27], [10.84, 5.74, 5.53], [1.83, 0.25, 8.77], [10.56, 1.25, 11.32], [4.23, 8.75, 3.84], [8.59, 9.21, 1.28], [5.4, 8.06, 7.25], [3.35, 5.81, 0.31], [2.55, 5.96, 5.19], [7.81, 3.39, 4.05], [2.17, 6.26, 8.36], [3.96, 11.09, 6.34], [8.05, 5.61, 7.03], [2.59, 3.09, 9.08], [9.03, 6.05, 2.19], [5.3, 4.72, 9.57], [0.99, 9.44, 5.76]], "La": [[4.34, 9.11, 10.41], [1.66, 2.27, 5.76], [7.62, 11.22, 9.97], [0.02, 9.2, 10.33], [11.18, 3.39, 2.67], [0.7, 7.69, 2.5], [7.74, 7.15, 10.31], [9.89, 2.34, 7.6], [1.97, 11.28, 2.36], [9.77, 0.28, 3.8], [11.07, 5.5, 10.79], [7.72, 8.27, 4.51], [7.64, 3.31, 0.39], [5.93, 0.38, 2.95], [3.74, 3.14, 3.04], [5.23, 2.91, 6.37]], "O": [[10.68, 1.94, 5.42], [8.88, 2.5, 2.59], [3.66, 3.81, 10.84], [9.04, 9.4, 9.28], [5.92, 2.81, 3.83], [11.17, 9.33, 7.39], [7.1, 9.32, 11.32], [8.82, 5.3, 0.26], [1.68, 2.19, 3.44], [7.87, 10.2, 2.9], [7.19, 9.2, 7.1], [3.72, 6.33, 9.73], [4.35, 9.67, 7.76], [5.6, 9.93, 5.02], [1.6, 6.49, 0.58], [5.9, 2.83, 9.97], [3.96, 4.19, 8.08], [9.86, 7.85, 0.31], [8.97, 6.89, 8.4], [0.95, 4.98, 4.25], [3.84, 1.18, 4.86], [9.42, 10.84, 0.41], [8.95, 1.92, 10.32], [7.26, 4.88, 2.62], [11.21, 0.96, 1.88], [4.12, 5.13, 2.06], [2.26, 9.9, 9.64], [1.26, 5.4, 6.74], [6.0, 5.4, 0.0], [6.58, 6.71, 6.22], [6.42, 1.38, 0.88], [11.14, 3.18, 0.25], [0.72, 7.48, 5.23], [5.67, 7.38, 3.66], [1.09, 9.49, 1.18], [9.3, 7.09, 5.92], [3.49, 4.19, 5.2], [5.71, 0.7, 6.87], [4.47, 7.43, 0.86], [3.52, 6.98, 6.78], [2.98, 9.54, 5.21], [0.43, 10.26, 4.09], [5.78, 7.66, 9.07], [9.05, 10.01, 5.59], [0.1, 0.29, 9.82], [3.34, 1.55, 7.65], [9.58, 7.88, 2.98], [9.91, 4.63, 6.95], [10.92, 5.61, 1.85], [2.87, 7.26, 3.65], [0.89, 2.26, 8.15], [8.39, 0.6, 7.74], [0.77, 7.24, 9.2], [1.47, 4.68, 9.41], [2.73, 1.4, 10.21], [3.86, 1.32, 1.58], [7.04, 5.01, 8.65], [9.44, 4.95, 4.05], [7.48, 3.83, 6.03], [1.81, 11.15, 6.74], [4.18, 10.05, 2.44], [5.18, 11.23, 10.26], [7.73, 1.16, 4.77], [7.48, 7.37, 1.62]]}}, "density": {"method": "The volume that VASP's r²SCAN+rVV10 gave after the learned potential's quench.", "known_error": "It was 4% from the measured density (root mean square) in 45 oxide glasses and dense films.", "g_per_cm3": 7.77}, "thermal_conductivity": {"method": "Calculated by the harmonic theory of Allen and Feldman, in r²SCAN+rVV10 without spin, by our plane-wave PAW DFT code. That relaxed the cell's atoms again at its volume, to 0.003 eV/Å, and found its force constants by perturbation theory, at 500 eV and Γ. They were interpolated to 4×4×4 wavevectors, with the long-ranged forces of the Born charges. A mode's diffusivity sums its couplings to the others by the heat flux, and we gave that sum's delta function a Gaussian's standard deviation of 0.95 meV, which is four spacings of the lower half of the modes. The modes have Bose–Einstein statistics, and the structure is frozen at every temperature. Anharmonicity, the long free paths of sound waves, any electrons' heat and a film's interfaces are left out.", "known_error": "It usually reads low, and it failed its check on films. For about 55 bulk oxide glasses at room temperature, it gave a median 0.8 of the measured value, and 0.65 to 1.1 for eight in ten. About a quarter of those were measured as diffusivities, which we multiplied by our own heat capacities. For 19 oxide and nitride films the median was 0.8 too, but that range was 0.5 to 1.6, and it predicted the changes between one laboratory's films no better than assuming none. In–Zn and In–Ga–Zn oxides read 0.45 to 0.75, and no oxide of Hf or Zr could be checked. Other temperatures are nearly unchecked, and the cold values can be much lower still, as Si₃N₄'s was at 100 K.", "at_300_k_w_per_m_k": 0.758, "along_x_y_and_z_at_300_k_w_per_m_k": [0.822, 0.76, 0.691], "by_temperature_w_per_m_k": {"100 K": 0.412, "150 K": 0.548, "200 K": 0.644, "250 K": 0.711, "300 K": 0.758, "400 K": 0.815, "500 K": 0.846, "600 K": 0.864}}, "dielectric_response": {"method": "Perturbation theory in r²SCAN+rVV10 by our DFT code, on a shifted 2×2×2 mesh, with the ions' part from the harmonic modes at Γ. One soft mode can dominate that part in a cell.", "known_error": "These weren't themselves checked against measurements. In 356 oxide cells both constants were a median 2% above those of a method in VASP, whose static constant erred by about 25% against measured oxides. That one was 1.6 to 1.8 times too high for five of nine films with much La or Zr, and only 0.4 to 0.6 of the four highest measured constants, those of Nb₂O₅, SrTa₂O₆, LaLuO₃ and a bismuth borate.", "electronic_dielectric_constant": 4.21, "static_dielectric_constant": 21.9, "mean_born_charges_e": {"Hf": 4.75, "La": 4.19, "O": -2.53}}, "run_times": ["r²SCAN+rVV10 relaxation, perturbation theory with a field and Allen–Feldman sums in our DFT code (100 atoms): 911 s on 16 vCPUs (AMD EPYC)."]}